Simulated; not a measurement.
{"material": "amorphous SiO₂/largely crystalline HfO₂ with an oxide layer of Th", "family": "dipole layers between amorphous silica and largely crystalline hafnia", "design": {"dopant": "Th", "codopant": null, "share": 50}, "added_cations_1e14_per_cm2": {"Th": 7.26}, "method": "Learned potentials made this structure. NEP89 quenched the two films, and PET-MAD relaxed them, and then, with every mass set to 25 u, melted the middle of the stack at 5000 K, held it at 3200 K for 4.5 ps, cooled it to 1400 K in 9 ps and then to 100 K, and relaxed it. r²SCAN at 500 eV (PAW, Γ point, dipole correction) then relaxed it for up to 12 steps, towards 0.12 eV/Å. Atoms tagged 0 stayed where the potentials put them, and those tagged 2 moved as one body. The undoped stacks' and crystalline oxides' values were calculated beforehand in the DFT code, with the same PAW files. A threshold shift is the vacuum step of a blank, which is the same stack with a layer of HfO₂, less this stack's.", "check_against_measurements": "This method missed its check: for six elements, differences between mean shifts were 0.32 V off, where 0.25 was allowed and predicting no change gives 0.44. That supports a large change's direction, and not its size. The other quantities are unchecked. No measured shift was compared for Th.", "limits": "There is no silicon channel, gate metal or fixed charge, and the layer was put at the interface by hand. The potentials have no explicit long-range electrostatics. PET-MAD's energies favour large dipoles more than r²SCAN's do, so it probably exaggerates differences between layers. The slab's free faces can set its gap. The melt's height is fixed by an assumed volume for each oxide, which the added thickness mostly repeats.", "note": "This is one small glass. Its step scatters from glass to glass by 0.6 to 1.2 V, depending on the layer, so only the mean of many is a prediction. A state's shares are as the DFT code divides it among the atoms, and another division would give other shares.", "zero_of_the_shifts": "The blank only adds HfO₂ to HfO₂, which should shift nothing, yet its vacuum step lies 0.26 ± 0.05 V from that of the stack with no layer, for an unknown cause. So the zero of these shifts is unsure by about that much, and those from the blank were mostly more negative than the measured ones.", "threshold_shift_of_all_cells_V": {"mean": -0.469, "standard_error": 0.066, "cells": 127, "mean_from_the_stack_with_no_layer": -0.197}, "r2SCAN": {"vacuum_step_hafnia_less_silica_eV": -0.651, "slab_gap_eV": 4.069, "highest_filled_state_shares": {"O": 0.92, "Si": 0.0, "Hf": 0.04, "Th": 0.04}, "lowest_empty_state_shares": {"O": 0.4, "Si": 0.0, "Hf": 0.58, "Th": 0.01}, "threshold_shift_V": -1.19, "largest_force_left_eV_per_angstrom": 0.099, "dopants": {"Th": {"effective_coordination_number": 5.96, "oxygen_bond_angstrom": 2.355, "share_of_its_oxygens_on_Si": 0.35, "share_of_its_oxygens_on_Hf": 0.62}}, "Si_O_Si_bridges": 43, "oxygens_on_one_Si": 10, "O_O_bonds": 0}, "structure_from_the_learned_potentials": {"cell_angstrom": [10.5, 10.5, 30.0], "elements": "O Si O Si O O Si Si O Si O Si O O O O Si O O O O Si Si O O O Si O O O O O Si O O O O Si O O O O Si O O Si Si Si O O O Si O O Si O O O O O O Si Si O O O O O Si Si Si Si O Hf O O Hf O O O Hf Hf O O O Hf O Hf O Hf O O Hf O O O O Hf O O O O O Hf Hf O O Hf Hf O O Hf Hf O Hf O O Hf O O O O O O O O Hf O Hf O Hf O O O O O O Hf O O O Hf Hf Hf Th O Th Th O O O Th O Th O O O Th O O Th O O O O O Th O", "tags": "001110000111110001010111100110010101011101101011111100110110000000000011112222222112121111212222121111112121222222222121111222211122121211112111111111111111111111111111", "positions_angstrom": [[10.264, 2.8, 5.596], [2.263, 7.018, 7.14], [5.061, 5.609, 12.551], [8.758, 0.071, 13.892], [4.068, 8.565, 10.33], [3.798, 2.827, 8.385], [10.419, 5.594, 7.636], [8.931, 3.667, 6.105], [3.517, 6.931, 6.137], [6.284, 6.316, 11.708], [5.907, 2.107, 9.811], [4.264, 2.415, 9.847], [7.595, 6.054, 12.632], [2.777, 4.458, 13.087], [2.628, 7.058, 8.721], [5.298, 7.05, 7.961], [6.586, 6.3, 8.553], [2.853, 1.887, 16.005], [7.691, 7.498, 8.618], [9.92, 7.589, 13.198], [1.378, 5.684, 6.957], [9.593, 3.664, 13.533], [4.974, 9.04, 11.614], [9.173, 6.657, 10.78], [0.33, 0.432, 11.042], [4.754, 1.205, 6.444], [3.985, 2.627, 6.781], [9.21, 2.298, 10.083], [5.616, 10.141, 16.055], [5.816, 10.239, 8.414], [1.142, 0.468, 6.226], [4.031, 9.42, 12.854], [9.658, 3.0, 8.666], [6.425, 7.351, 18.736], [2.437, 2.69, 6.232], [9.994, 5.054, 12.791], [10.167, 6.987, 8.412], [9.207, 6.394, 12.39], [3.717, 3.334, 11.017], [5.983, 10.224, 11.124], [7.506, 3.908, 5.318], [1.444, 8.553, 10.75], [5.525, 0.505, 9.808], [3.308, 9.922, 7.536], [10.25, 2.557, 12.526], [5.055, 7.336, 6.374], [0.43, 9.667, 10.061], [9.08, 7.552, 9.454], [6.338, 5.847, 10.134], [10.364, 10.161, 14.133], [9.44, 9.068, 9.865], [3.441, 5.884, 12.775], [1.452, 8.335, 6.632], [1.031, 9.946, 8.633], [2.75, 7.655, 10.216], [3.905, 0.821, 10.008], [5.306, 8.948, 6.15], [2.824, 6.556, 11.414], [6.035, 7.875, 11.865], [5.923, 6.235, 5.508], [10.247, 4.506, 8.818], [1.723, 9.815, 7.211], [6.281, 4.722, 6.08], [6.855, 5.044, 7.569], [4.933, 3.802, 6.152], [8.547, 2.899, 7.488], [9.44, 5.187, 6.415], [0.447, 2.175, 8.081], [0.943, 2.064, 6.511], [4.836, 10.209, 7.109], [3.535, 3.081, 12.641], [9.667, 1.51, 11.465], [1.018, 5.004, 16.945], [5.918, 8.236, 16.899], [0.657, 6.414, 24.618], [0.652, 8.856, 24.68], [9.406, 2.468, 24.257], [2.402, 6.463, 22.659], [4.152, 6.413, 24.616], [2.404, 1.216, 22.675], [2.403, 7.709, 24.248], [2.682, 6.549, 20.564], [9.679, 7.995, 19.36], [9.403, 9.188, 22.866], [7.702, 0.034, 21.05], [5.906, 2.468, 24.257], [4.357, 7.833, 20.562], [3.908, 2.972, 17.242], [8.807, 5.979, 15.764], [0.564, 9.549, 19.051], [5.9, 6.467, 22.659], [7.993, 3.61, 13.745], [0.656, 5.051, 23.141], [2.404, 3.934, 22.86], [7.654, 8.856, 24.682], [0.654, 3.613, 24.676], [5.517, 2.336, 15.807], [9.403, 7.712, 24.25], [8.572, 0.673, 12.365], [2.521, 5.598, 18.843], [0.301, 9.813, 17.061], [8.584, 1.078, 15.192], [4.003, 0.058, 20.97], [9.264, 6.288, 20.428], [4.154, 10.303, 23.158], [0.713, 5.524, 20.852], [9.406, 6.464, 22.663], [0.976, 4.179, 18.954], [7.655, 10.304, 23.16], [5.905, 3.939, 22.862], [7.655, 1.171, 24.634], [2.404, 2.466, 24.258], [0.654, 10.303, 23.158], [9.408, 3.934, 22.858], [7.657, 5.05, 23.139], [0.657, 1.169, 24.634], [4.152, 8.854, 24.678], [9.373, 1.427, 20.542], [4.155, 1.168, 24.633], [9.227, 0.1, 19.032], [4.3, 5.364, 21.014], [7.655, 3.519, 16.625], [3.951, 2.652, 20.882], [5.905, 9.192, 22.87], [7.657, 3.613, 24.672], [5.904, 1.22, 22.675], [5.903, 7.71, 24.248], [2.382, 0.198, 18.892], [7.754, 9.1, 19.448], [0.626, 0.066, 20.925], [4.154, 5.05, 23.141], [2.403, 9.189, 22.867], [7.584, 5.195, 20.955], [9.405, 1.215, 22.677], [3.112, 6.838, 14.03], [7.652, 6.416, 24.612], [7.927, 9.25, 14.242], [2.378, 1.569, 20.487], [7.822, 9.048, 17.267], [7.894, 2.397, 19.718], [4.153, 3.611, 24.674], [9.498, 4.347, 16.716], [3.895, 9.342, 19.316], [6.001, 6.531, 20.562], [4.289, 0.764, 14.473], [5.894, 10.042, 18.971], [6.332, 4.449, 14.925], [7.088, 1.238, 17.001], [2.769, 1.741, 13.045], [0.554, 2.677, 20.406], [2.019, 8.229, 19.618], [5.858, 1.742, 20.456], [2.381, 10.094, 14.944], [9.295, 8.096, 15.647], [10.451, 2.661, 17.568], [10.3, 3.422, 14.979], [2.533, 2.873, 18.702], [2.669, 6.419, 16.526], [4.179, 4.715, 16.345], [7.672, 7.728, 20.918], [1.658, 8.676, 13.534], [5.362, 2.164, 18.302], [1.052, 7.661, 15.481], [3.958, 8.172, 17.527], [9.57, 5.084, 18.773], [6.014, 6.735, 15.683], [0.681, 1.208, 15.895], [4.957, 2.972, 13.424]]}, "structure_after_r2SCAN": {"cell_angstrom": [10.5, 10.5, 30.0], "elements": "O Si O Si O O Si Si O Si O Si O O O O Si O O O O Si Si O O O Si O O O O O Si O O O O Si O O O O Si O O Si Si Si O O O Si O O Si O O O O O O Si Si O O O O O Si Si Si Si O Hf O O Hf O O O Hf Hf O O O Hf O Hf O Hf O O Hf O O O O Hf O O O O O Hf Hf O O Hf Hf O O Hf Hf O Hf O O Hf O O O O O O O O Hf O Hf O Hf O O O O O O Hf O O O Hf Hf Hf Th O Th Th O O O Th O Th O O O Th O O Th O O O O O Th O", "tags": "001110000111110001010111100110010101011101101011111100110110000000000011112222222112121111212222121111112121222222222121111222211122121211112111111111111111111111111111", "positions_angstrom": [[10.264, 2.8, 5.596], [2.263, 7.018, 7.14], [5.081, 5.584, 12.492], [8.793, -0.003, 13.758], [4.134, 8.518, 10.273], [3.798, 2.827, 8.385], [10.419, 5.594, 7.636], [8.931, 3.667, 6.105], [3.517, 6.931, 6.137], [6.323, 6.267, 11.673], [5.912, 2.115, 9.804], [4.271, 2.421, 9.839], [7.611, 5.969, 12.616], [2.775, 4.439, 13.051], [2.628, 7.058, 8.721], [5.298, 7.05, 7.961], [6.586, 6.3, 8.553], [2.893, 1.901, 15.791], [7.691, 7.498, 8.618], [9.95, 7.522, 13.08], [1.378, 5.684, 6.957], [9.632, 3.59, 13.424], [5.048, 8.985, 11.554], [9.134, 6.568, 10.724], [0.359, 0.426, 10.991], [4.754, 1.205, 6.444], [3.985, 2.627, 6.781], [9.189, 2.274, 10.045], [5.685, 10.106, 15.844], [5.816, 10.239, 8.414], [1.142, 0.468, 6.226], [4.08, 9.334, 12.773], [9.658, 3.0, 8.666], [6.428, 7.216, 18.486], [2.437, 2.69, 6.232], [10.039, 4.986, 12.695], [10.167, 6.987, 8.412], [9.218, 6.311, 12.328], [3.69, 3.388, 10.946], [6.016, 10.214, 11.099], [7.506, 3.908, 5.318], [1.492, 8.551, 10.732], [5.538, 0.516, 9.806], [3.308, 9.922, 7.536], [10.331, 2.503, 12.431], [5.055, 7.336, 6.374], [0.447, 9.64, 10.057], [9.077, 7.533, 9.454], [6.352, 5.79, 10.105], [10.397, 10.09, 13.953], [9.461, 9.028, 9.902], [3.474, 5.849, 12.739], [1.452, 8.335, 6.632], [1.031, 9.946, 8.633], [2.789, 7.649, 10.205], [3.919, 0.825, 10.017], [5.306, 8.948, 6.15], [2.835, 6.547, 11.398], [6.135, 7.84, 11.778], [5.923, 6.235, 5.508], [10.247, 4.506, 8.818], [1.723, 9.815, 7.211], [6.281, 4.722, 6.08], [6.855, 5.044, 7.569], [4.933, 3.802, 6.152], [8.547, 2.899, 7.488], [9.44, 5.187, 6.415], [0.447, 2.175, 8.081], [0.943, 2.064, 6.511], [4.836, 10.209, 7.109], [3.523, 3.068, 12.56], [9.68, 1.479, 11.4], [1.033, 4.874, 16.794], [5.941, 8.192, 16.654], [0.666, 6.22, 24.365], [0.661, 8.661, 24.427], [9.416, 2.274, 24.004], [2.412, 6.269, 22.406], [4.161, 6.218, 24.364], [2.413, 1.021, 22.422], [2.412, 7.515, 23.996], [2.702, 6.384, 20.325], [9.681, 7.832, 19.123], [9.412, 8.994, 22.614], [7.708, -0.128, 20.808], [5.915, 2.273, 24.004], [4.356, 7.67, 20.306], [3.973, 2.917, 17.055], [8.805, 5.819, 15.55], [0.565, 9.373, 18.802], [5.909, 6.273, 22.406], [8.037, 3.498, 13.591], [0.665, 4.856, 22.888], [2.413, 3.739, 22.607], [7.664, 8.662, 24.429], [0.663, 3.418, 24.423], [5.551, 2.282, 15.647], [9.413, 7.517, 23.997], [8.566, 0.654, 12.263], [2.607, 5.375, 18.641], [0.263, 9.676, 16.838], [8.65, 0.991, 15.063], [4.009, -0.104, 20.718], [9.268, 6.128, 20.197], [4.163, 10.108, 22.905], [0.731, 5.354, 20.609], [9.416, 6.269, 22.41], [1.008, 3.998, 18.763], [7.664, 10.109, 22.907], [5.914, 3.744, 22.609], [7.664, 0.976, 24.382], [2.414, 2.271, 24.005], [0.663, 10.108, 22.905], [9.417, 3.739, 22.605], [7.666, 4.856, 22.886], [0.666, 0.974, 24.381], [4.161, 8.66, 24.425], [9.383, 1.257, 20.296], [4.164, 0.974, 24.38], [9.228, -0.053, 18.79], [4.322, 5.203, 20.767], [7.673, 3.436, 16.478], [3.938, 2.494, 20.659], [5.914, 8.998, 22.617], [7.667, 3.418, 24.419], [5.914, 1.025, 22.422], [5.912, 7.516, 23.996], [2.38, 0.02, 18.634], [7.758, 8.943, 19.225], [0.632, -0.138, 20.678], [4.163, 4.855, 22.888], [2.412, 8.994, 22.614], [7.588, 5.035, 20.707], [9.414, 1.02, 22.424], [3.184, 6.811, 13.986], [7.661, 6.221, 24.36], [7.949, 9.179, 14.066], [2.39, 1.39, 20.248], [7.849, 8.922, 17.062], [7.904, 2.232, 19.492], [4.162, 3.417, 24.421], [9.512, 4.249, 16.563], [3.899, 9.178, 19.063], [6.011, 6.369, 20.304], [4.33, 0.739, 14.32], [5.902, 9.898, 18.732], [6.404, 4.435, 14.786], [7.158, 1.188, 16.85], [2.772, 1.707, 12.9], [0.574, 2.492, 20.206], [2.032, 8.009, 19.266], [5.852, 1.584, 20.249], [2.418, 10.07, 14.812], [9.284, 7.983, 15.483], [10.435, 2.523, 17.418], [10.349, 3.328, 14.855], [2.537, 2.689, 18.468], [2.669, 6.322, 16.419], [4.271, 4.68, 16.209], [7.664, 7.568, 20.686], [1.691, 8.602, 13.453], [5.391, 2.066, 18.13], [1.052, 7.541, 15.344], [3.992, 8.088, 17.264], [9.578, 4.943, 18.57], [6.116, 6.738, 15.42], [0.741, 1.126, 15.757], [4.966, 2.949, 13.286]]}, "run_times": ["melt and quench of 2 cells with the learned potential PET-MAD, 64 runs (168 atoms): 2,776 to 5,001 s each on 4 vCPUs (AMD EPYC, Intel Xeon).", "r²SCAN relaxation, 127 runs (168 atoms): 162 to 802 s each on 16 vCPUs (AMD EPYC, Intel Xeon).", "HSE06 single point, 4 runs (168 atoms): 509 to 933 s each on 16 vCPUs (AMD EPYC, Intel Xeon)."]}